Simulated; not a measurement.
{"formula": "La2PtIn", "space_group": "Cmcm", "property": "optical response and colour of a metal", "method": {"name": "r²SCAN", "program": "our DFT code", "known_error": "In our tests on 21 metals, its reflectance near 633 nm missed the measured one by 4 percentage points in the median, but by 19 to 28 in copper, TiN and AuAl₂, and in an earlier test by 38 in VN."}, "notes": ["The spectrum is that of independent particles, without local fields or spin–orbit coupling. The free electrons' damping isn't calculated, but taken as 0.1 eV. The transitions between bands are smeared by 0.1 eV, and their lifetimes, which would smooth peaks and dips, are left out.", "A reflectance is a flat surface's at normal incidence, and the colour is that of its mirror reflection in daylight. They and ε are means over polarisations. The film is free-standing and has that mean ε, and the sunlight is AM1.5G. The sphere is far smaller than the wavelength, and a value for a range is a mean over photon energy. The dip is the lowest clear local minimum from 390 to 750 nm, and its place is only rough.", "r²SCAN misplaces the f levels of La, so the transitions from or to them are unreliable.", "The lowest plasmon is taken as the first energy at which ε₁ rises through zero with an ε₂ under 2, or under 5 if that zero is sharp. The strongest peak of energy loss can lie far higher. Over 8 eV ε₁ often grazes zero, so the plasmon can be many eV wide, and another zero could have counted. Its energy hasn't been tested against measurement."], "structure": {"cell": {"a": 4.082, "b": 15.395, "c": 7.512}, "sites": [["La", "8f", 0, 0.1381, 0.0057], ["Pt", "4c", 0, 0.3023, 0.25], ["In", "4c", 0, 0.4972, 0.25]], "relaxed_in": "r²SCAN", "starting_structure": "a calculated one from the Alexandria database"}, "values": {"unscreened_plasma_energy_of_free_electrons_eV": 3.21, "least_unscreened_plasma_energy_over_polarisations_eV": 2.54, "polarisation_of_plasmon_and_onset": "along a", "lowest_plasmon_eV": 11.58, "interband_onset_eV": null, "reflectance_percent": {"450 nm": 40, "550 nm": 52, "633 nm": 55, "650 nm": 56}, "permittivity_at_633_nm": {"ε1": -4.1, "ε2": 14}, "dip_in_reflectance": {"wavelength_nm": 400, "reflectance_percent": 34}, "interband_ε2": {"0.5 eV": 71, "0.75 eV": 53, "1 eV": 33, "1.25 eV": 24, "1.5 eV": 19, "2 eV": 14, "3 eV": 7.7, "5 eV": 6.6}, "plasmonic_quality_−ε1/ε2_at_633_nm": 0.29, "colour_CIELAB": {"L*": 77, "a*": -3, "b*": 11, "C*": 11}, "sunlight_absorbed_by_an_opaque_piece_percent": 43, "daylight_through_a_10_nm_film_percent": 34, "width_of_hyperbolic_range_eV": 0.0, "absorption_of_a_small_sphere_in_water_um2_per_um3": {"400 to 700 nm": 24, "700 to 1350 nm": 6.4}, "mean_interband_ε2_from_800_to_2500_nm": 38}, "ground_state": {"method": "r²SCAN", "program": "our DFT code", "energy_above_hull_meV_per_atom": 47, "magnetic_order": "none"}, "repeats": [{"of": "a metal's optical spectrum", "report": ["Where the record gives no value, any figure that this repeat has for it isn't a value either.", "Optical spectrum by independent particles, in VASP with r²SCAN, on the structure that r²SCAN relaxed in our DFT code, without local fields or spin–orbit coupling. It takes from our DFT code what the highest bands add to ε₁. The free electrons' damping isn't calculated, but taken as 0.1 eV. VASP smears the transitions by 0.25 eV, against 0.1 in our DFT code, so more of the lowest ones' absorption can show at 0.5 eV.", "The free electrons' plasma energy is 3.15 eV (3.9 along a, 2.5 along b and 2.9 along c). The plasmon is given for light polarised along a, where the crystal conducts best. That polarisation's ε₁ first rises through zero at 2.97 eV, but with an ε₂ of 7.4 that is too damped to count as a plasmon. The lowest zero that is sharp, or has little loss, is the plasmon at 11.60 eV.", "The transitions between bands give a mean ε₂ of 69 at 0.5 eV, 35 at 1 eV, 14 at 2 eV, 8.3 at 3 eV and 6.9 at 5 eV. Up to 8 eV, it has a peak of 10 at 4.3 eV. For light polarised along a, their ε₂ is already over 1 at 0.3 eV, the lowest energy that is looked at, so no onset is given. A clear window, in which it stays under 1 just above the plasmon, is looked for only where the plasmon lies under 5 eV.", "At 633 nm (1.96 eV) the mean ε is −3.4 + 15i, so that −ε₁/ε₂ is 0.23, and a flat surface reflects 54%, as a mean over polarisations. By axis it reflects 57% along a, 55% along b and 49% along c, a contrast of 8 points.", "It reflects 40% at 450 nm, 51% at 550 nm and 54% at 650 nm. In daylight that is a lightness L* of 76, with a* = −1 (red is positive and green negative) and b* = 10 (yellow is positive and blue negative), for a chroma of 10.", "An opaque piece absorbs 44% of sunlight (AM1.5G), and a free film 10 nm thick, with its ε averaged over directions, would pass 34% of daylight.", "A sphere of it in water, far smaller than the wavelength, has a cross-section for absorption, in μm² for each μm³, of 23 from 400 to 700 nm and 6.4 from 700 to 1350 nm, as means over photon energy. It has no strong, clear peak between 0.5 and 5 eV, but rises to 73 by 5 eV. The sphere's plasmon needs ε₁ near −3.5 and a small ε₂.", "From 800 to 2500 nm the transitions between bands give a mean ε₂ of 38. Within that range their ε₂ is 69 at 0.5 eV, 52 at 0.75 eV, 35 at 1 eV, 25 at 1.25 eV and 19 at 1.5 eV.", "From 3.66 eV to 4.31 eV, ε₁ is negative for one polarisation and positive for another, and that is the widest of several such stretches. But to count as hyperbolic it has to be larger in size than ε₂ in both, and no such range is 0.05 eV wide. Within that stretch it comes nearest at 4.19 eV, where ε is −0.98 + 8.5i along a, −0.05 + 9.2i along b and 1.6 + 13i along c.", "These values are from the mean of the spectra on several k-meshes, whose plasma energies are 3.1, 3.1 and 3.2 eV."]}], "notes_on_the_results": {"notes": ["The free electrons' plasma energy is 3.21 eV (3.6 along a, 2.5 along b and 3.4 along c). The plasmon is given for light polarised along a, where the crystal conducts best. That polarisation's ε₁ first rises through zero at 2.97 eV, but with an ε₂ of 6.6 that is too damped to count as a plasmon. The lowest zero that is sharp, or has little loss, is the plasmon at 11.58 eV.", "Up to 8 eV, the mean ε₂ of the transitions between bands has a local peak of 11 at 4.3 eV. For light polarised along a, the ε₂ of the transitions between bands is already over 1 at 0.3 eV, the lowest energy that is looked at, so no onset is given. A clear window, in which it stays under 1 just above the plasmon, is looked for only where the plasmon lies under 5 eV.", "At 633 nm, depending on the polarisation, it reflects 57% along a, 56% along b and 51% along c, a contrast of 6 points.", "Between 0.5 and 5 eV, a small sphere of it in water absorbs with its most prominent peak at 2.77 eV, where its cross-section for each volume is 33 μm² per μm³ and ε is −1.9 + 6.9i for the polarisation that absorbs most. By 5 eV that cross-section has risen further, to 76. The sphere's plasmon needs ε₁ near −3.5 and a small ε₂.", "From 3.59 eV to 4.32 eV, ε₁ is negative for one polarisation and positive for another, and that is the widest of several such stretches. But to count as hyperbolic it has to be larger in size than ε₂ in both, and no such range is 0.05 eV wide. Within that stretch it comes nearest at 4.22 eV, where ε is −1.1 + 8.9i along a, 0.59 + 9.2i along b and 1.8 + 14i along c."]}, "run_times": {"this_property": ["Our DFT code, r²SCAN single point with independent-particle optics (8 atoms, 270 k-points, 178 bands, k·p interpolation between the k-points): 81 s on 4 vCPUs (AMD EPYC)."]}}